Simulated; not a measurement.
{"formula": "RbPSe2S", "space_group": "Immm", "property": "spin–orbit splittings at the band edges", "method": {"name": "r²SCAN with spin–orbit coupling", "program": "dft", "known_error": "In our tests on 11 semiconductors with no atom heavier than tellurium, r²SCAN's split-off energies were typically 5% under the measured ones (in Carrier and Wei, arXiv:cond-mat/0403409), while its gaps are usually too narrow, and its spin splittings have had only one test against measurement (Sakano et al., arXiv:1205.3005)."}, "notes": ["The bands, and so the gap, were made self-consistent with spin–orbit coupling, with no atom moved.", "The crystal has an inversion, which with time reversal keeps every level twofold, so no band's spins are split.", "Coordinates of k are in the reciprocal axes of the conventional cell.", "The remaining notes are on the crystal's structure and ground state.", "The gap in r²SCAN+rVV10 is typically 20 to 30% too narrow, by our tests."], "values": {"r²SCAN_gap_without_the_coupling_eV": 1.38, "r²SCAN_gap_with_the_coupling_eV": 1.37, "valence_top_at": "near k = (0, 0, 0.33)", "conduction_bottom_at": "zone-boundary point k = (0, 0.5, 0.5)", "valence_spin_splitting_meV": 0, "valence_spin_splitting_coefficient_α_eV_Å": 0, "conduction_spin_splitting_meV": 0, "conduction_spin_splitting_coefficient_α_eV_Å": 0}, "structure": {"cell": {"a": 7.191, "b": 8.583, "c": 9.417}, "sites": [["Rb", "4g", 0, 0.2641, 0], ["P", "4i", 0, 0, 0.3427], ["Se", "8m", 0.2539, 0, 0.2263], ["S", "4h", 0, 0.1819, 0.5]], "relaxed_in": "r²SCAN+rVV10", "starting_structure": "a calculated one, made by putting other elements into a structure from the Materials Project or the Crystallography Open Database and relaxing it with the learned potential PET-OMat"}, "ground_state": {"method": "r²SCAN+rVV10", "program": "dft", "energy_above_hull_meV_per_atom": 13, "magnetic_order": "none"}, "notes_on_the_results": {"notes": ["Without the coupling, neither edge is a threefold level that lies clear of the other bands, so no split-off energy is given."]}, "run_times": {"this_property": ["r²SCAN single point, 2 runs (10 atoms): 10 s (32 k-points) and 19 s (144 k-points) on 4 vCPUs (Intel Xeon).", "r²SCAN single point with band energies, 2 runs (10 atoms, 32 k-points): 14 s (bands at 18 k-points) and 18 s (bands at 54 k-points) on 4 vCPUs.", "r²SCAN+SOC single point with band energies (10 atoms, 32 k-points, with a search for the band edges over many further k-points): 15 s on 16 vCPUs (Intel Xeon).", "Together these used 8.1 vCPU-minutes."]}}